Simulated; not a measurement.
{"formula": "CaMg3Ga4", "space_group": "P4/mmm", "property": "orbital make-up of the electronic states", "method": {"name": "r²SCAN, with Löwdin's projections of the states", "program": "our DFT code", "known_error": "In our tests on 61 crystals, our DFT code and VASP agreed within 0.05 eV on a centre and 1 point on a share nine times in ten, but another choice of orbitals often changes a share by 10 to 60% of itself, and typically moves a centre by 0.1 eV, or by 0.3 for an early metal's d and 0.7 for a metal's p."}, "notes": ["Our DFT code projects the states on free atoms' orbitals, made orthogonal by Löwdin's method, and our own script averages over energy, so counts and shares are approximate.", "A shell's centre is the mean energy of the middle 80% of its filled states, over all its element's atoms, and its marks are the means around their 10% and 90% points. Its count includes its share of the bonds, so a formally empty shell has one too.", "Energies are from the Fermi level, and states are counted down to −17 eV. A shell may have gaps between its marks, so its centre is a mean and needn't be a level. Weight in a distant band can pull a mark far out, and the centre too.", "Densities of states are of both spins, and are converged to about 5%, except beside narrow peaks and in dips. Those at the Fermi level are averaged over about 0.1 eV, so beside a steep edge they take in its tail.", "The rest of the states lies in shells that aren't named, such as most elements' outer s, or in no orbital, as between the atoms. Most metals' empty p shells aren't projected on, so their neighbours' counts and shares take in part of that weight.", "The empty d shell of Ca is projected on for the shares, and not for the counts.", "The d shell of Ca is wide enough to take in part of the neighbours' states, so its weight at the Fermi level can be too high."], "structure": {"cell": {"a": 4.777, "c": 6.967}, "sites": [["Ca", "1a", 0, 0, 0], ["Mg", "1b", 0, 0, 0.5], ["Mg", "1c", 0.5, 0.5, 0], ["Mg", "1d", 0.5, 0.5, 0.5], ["Ga", "4i", 0, 0.5, 0.2735]], "relaxed_in": "r²SCAN", "starting_structure": "a calculated one from the Alexandria database"}, "values": {"filled_shells": {"Ga 4s": {"electrons_per_atom": 1.6, "centre_eV": -5.92, "lower_mark_eV": -8.5, "upper_mark_eV": -1.8}, "Ga 4p": {"electrons_per_atom": 2.7, "centre_eV": -2.63, "lower_mark_eV": -6.6, "upper_mark_eV": -0.6}}, "states_at_the_fermi_level_per_eV_per_atom": 0.32, "mean_states_per_eV_per_atom_in_ranges_from_the_fermi_level": {"−1.5 to 0 eV": 0.37, "−0.3 to 0 eV": 0.34, "0 to 0.3 eV": 0.26, "0 to 1.5 eV": 0.37}, "shares_at_the_fermi_level_percent": {"Ga 4p": 61, "Ga 4s": 14, "Ca 3d": 11, "the rest": 14}, "states_at_the_fermi_level_per_eV_per_atom_of_its_element": {"Ca 3d": 0.28, "Ga 4s": 0.092, "Ga 4p": 0.39}}, "ground_state": {"method": "r²SCAN", "program": "our DFT code", "energy_above_hull_meV_per_atom": 102, "magnetic_order": "none"}, "notes_on_the_results": {"notes": ["Within 1.5 eV of the Fermi level the density of states, per eV and atom and averaged over about 0.1 eV, is highest (0.47) at −1.10 eV. Within 1.5 eV of the Fermi level it is lowest (0.25) at −0.50 eV."]}, "run_times": {"this_property": ["Our DFT code, r²SCAN single point with density of states, 2 runs (8 atoms, 320 k-points, 1,960-point k-mesh for the density of states): 11 to 13 s each on 16 vCPUs (AMD EPYC).", "Of these, the runs added for the analysis of the shells (methods run: r²SCAN) used 2.9 vCPU-minutes.", "Of these, the runs added for the analysis of the Fermi level (methods run: r²SCAN) used 3.5 vCPU-minutes.", "A calculation may also rest on runs that weren't added for it."]}}